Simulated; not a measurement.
{"formula": "MgZrGe", "space_group": "Pnma", "property": "relaxed structure and formation energy", "method": {"name": "r²SCAN", "program": "dft", "known_error": "On alloys and other crystals with few anions or none in our tests, it missed measured formation enthalpies by 0.05 eV per atom and volumes by 1.5% on average. Its competing phases and elements may have used any of our builds. Put on one zero, their energies agreed within 0.13 meV per atom in nine of ten, but about one magnetic run in fifty ended in another state."}, "notes": ["A learned potential took the relaxation's first steps, and DFT finished it. No distortion of lower symmetry was looked for, except any that an order of spins or orbitals brings, so the crystal may be unstable against one.", "The hull is built from a list of measured and predicted phases of these elements, in the same method. Most of those were relaxed by a learned potential and then loosely by DFT, which in a few left the potential's cell as it was.", "In our tests the cohesive energies of 22 transition metals missed by 0.4 eV per atom on average, and a compound carries its elements' errors in proportion.", "The states at the Fermi level are averaged over about 0.1 eV.", "The formation energy is relative to hcp Mg, ω-Zr (lower in r²SCAN than its usual form) and diamond Ge.", "Our list of phases has no other structure of this formula, so none was compared."], "values": {"formation_energy_eV_per_atom": -0.564, "energy_above_hull_meV_per_atom": 59, "cohesive_energy_eV_per_atom": 4.32, "band_gap_eV": 0.0, "states_at_fermi_level_per_eV_per_atom": 0.36, "unenhanced_sommerfeld_coefficient_mJ_per_K2_per_mol_of_atoms": 0.85, "density_g_per_cm3": 5.5, "volume_Å3_per_atom": 18.95, "magnetic_order": "none", "dimensions_of_bonding": 3, "is_polar": false, "nearest_neighbours_Å": {"Mg–Ge": 2.64, "Zr–Ge": 2.82}, "neighbours": {"Mg": "4 Ge (1 at 2.64, 2 at 2.67 and 1 at 2.74 Å), 2 Mg at 2.98 Å and 6 Zr at 3.10 to 3.41 Å", "Zr": "5 Ge (2 at 2.82, 2 at 2.94 and 1 at 2.99 Å), 6 Mg at 3.10 to 3.41 Å and 4 Zr (2 at 3.40 and 2 at 3.74 Å)", "Ge": "4 Mg (1 at 2.64, 2 at 2.67 and 1 at 2.74 Å) and 5 Zr (2 at 2.82, 2 at 2.94 and 1 at 2.99 Å)"}, "shortest_distances_of_other_pairs_Å": {"Ge–Ge": 3.91}, "lowest_mixture_of_other_formulas": [{"formula": "Zr5Ge4", "space_group": "P4_12_12", "share_of_atoms": 0.6, "formation_energy_eV_per_atom": -0.921, "structure_is_from": "the Materials Project"}, {"formula": "Mg2Ge", "space_group": "Fm-3m", "share_of_atoms": 0.2, "formation_energy_eV_per_atom": -0.351, "structure_is_from": "the Materials Project"}, {"formula": "Mg", "share_of_atoms": 0.2}], "energy_above_that_mixture_meV_per_atom": 59}, "structure": {"cell": {"a": 6.899, "b": 3.934, "c": 8.377}, "sites": [["Mg", "4c", 0.1449, 0.25, 0.0599], ["Zr", "4c", 0.0324, 0.25, 0.6636], ["Ge", "4c", 0.2594, 0.25, 0.36]], "relaxed_in": "r²SCAN", "before_relaxation": {"source": "a calculated one from the Alexandria database", "space_group": "Pnma", "cell": {"a": 6.912, "b": 3.952, "c": 8.431}, "sites": [["Mg", "4c", 0.1448, 0.25, 0.0601], ["Zr", "4c", 0.0331, 0.25, 0.6644], ["Ge", "4c", 0.2577, 0.25, 0.3603]]}}, "notes_on_the_results": {"notes": ["No lower state came from starting with parallel or opposed spins."]}, "run_times": {"relaxation_and_ground_state": ["The learned potential PET-MAD, first guess at the structure, which DFT may not use (12 atoms): 17 s on 4 vCPUs (Intel Xeon).", "r²SCAN single point, 8 runs (12 atoms): from 15 s (144 k-points, light settings) to 45 s (144 k-points, spin-polarised, light settings) on 4 vCPUs (Intel Xeon), summing to 4.0 min.", "r²SCAN single point, 3 runs (spin-polarised, light settings): from 15 s (12 atoms, 144 k-points) to 25 s (24 atoms, 72 k-points) on 16 vCPUs (Intel Xeon), summing to 63 s.", "r²SCAN relaxation (12 atoms, 168 k-points, 5 steps): 13 s on 16 vCPUs (Intel Xeon).", "r²SCAN single point with band energies (12 atoms, 200 k-points, bands at 198 k-points): 15 s on 16 vCPUs (Intel Xeon).", "Together these used 41 vCPU-minutes."]}}